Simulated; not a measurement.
{"formula": "Ta2Cr4Al3C3", "space_group": "C2/c", "property": "orbital make-up of the electronic states", "method": {"name": "r²SCAN, with Löwdin's projections of the states", "program": "our DFT code", "known_error": "In our tests on 61 crystals, our DFT code and VASP agreed within 0.05 eV on a centre and 1 point on a share nine times in ten, but another choice of orbitals often changes a share by 10 to 60% of itself, and typically moves a centre by 0.1 eV, or by 0.3 for an early metal's d and 0.7 for a metal's p."}, "notes": ["Our DFT code projects the states on free atoms' orbitals, made orthogonal by Löwdin's method, and our own script averages over energy, so counts and shares are approximate.", "A shell's centre is the mean energy of the middle 80% of its filled states, over all its element's atoms, and its marks are the means around their 10% and 90% points. Its count includes its share of the bonds, so a formally empty shell has one too.", "Energies are from the Fermi level, and states are counted down to −17 eV. A shell may have gaps between its marks, so its centre is a mean and needn't be a level. Weight in a distant band can pull a mark far out, and the centre too.", "Densities of states are of both spins, and are converged to about 5%, except beside narrow peaks and in dips. Those at the Fermi level are averaged over about 0.1 eV, so beside a steep edge they take in its tail.", "The rest of the states lies in shells that aren't named, such as most elements' outer s, or in no orbital, as between the atoms. Most metals' empty p shells aren't projected on, so their neighbours' counts and shares take in part of that weight.", "These states are calculated without spin–orbit coupling, which would split Ta 5d.", "The remaining notes are on the crystal's structure and ground state.", "r²SCAN puts the magnetic metals Cr, Fe and Co too low in energy beside many of their compounds, so one that has been made can seem unstable, most of all where that element is among its competing phases.", "r²SCAN can give a metal moments that are too large, or that the real one lacks, and can choose the wrong order."], "values": {"filled_shells": {"Ta 5d": {"electrons_per_atom": 3.8, "centre_eV": -3.45, "lower_mark_eV": null, "upper_mark_eV": -0.8}, "Cr 3d": {"electrons_per_atom": 5.1, "centre_eV": -2.69, "lower_mark_eV": -6.5, "upper_mark_eV": -0.5}, "Al 3p": {"electrons_per_atom": 2.4, "centre_eV": -3.94, "lower_mark_eV": -7.9, "upper_mark_eV": -1.6}, "C 2p": {"electrons_per_atom": 3.2, "centre_eV": -5.04, "lower_mark_eV": -6.8, "upper_mark_eV": -2.9}}, "states_at_the_fermi_level_per_eV_per_atom": 0.27, "mean_states_per_eV_per_atom_in_ranges_from_the_fermi_level": {"−1.5 to 0 eV": 0.54, "−0.3 to 0 eV": 0.28, "0 to 0.3 eV": 0.48, "0 to 1.5 eV": 0.59}, "shares_at_the_fermi_level_percent": {"Cr 3d": 69, "Ta 5d": 18, "Al 3p": 5, "C 2p": 3, "the rest": 5}, "states_at_the_fermi_level_per_eV_per_atom_of_its_element": {"Ta 5d": 0.29, "Cr 3d": 0.57, "Al 3p": 0.059, "C 2p": 0.034}}, "structure": {"cell": {"a": 8.835, "b": 5.107, "c": 13.025, "beta": 103.2}, "sites": [["Ta", "8f", 0.046, 0.0832, 0.8893], ["Cr", "8f", 0.1088, 0.414, 0.0782], ["Cr", "8f", 0.2254, 0.417, 0.4218], ["Al", "4e", 0, 0.4455, 0.25], ["Al", "8f", 0.2349, 0.1507, 0.2498], ["C", "4c", 0.25, 0.25, 0], ["C", "8f", 0.0826, 0.2476, 0.5]], "relaxed_in": "r²SCAN", "starting_structure": "a calculated one from the Open Quantum Materials Database"}, "ground_state": {"method": "r²SCAN", "program": "our DFT code", "energy_above_hull_meV_per_atom": 42, "magnetic_order": "antiferromagnetic"}, "notes_on_the_results": {"notes": ["Part of Ta 5d lies far down, among the s bands, which pull its lower mark down to −8.3 eV, so that isn't given as a value.", "Within 1.5 eV of the Fermi level the density of states, per eV and atom and averaged over about 0.1 eV, is highest (0.80) at −0.45 eV. Within 1.5 eV of the Fermi level it is lowest (0.24) at −0.10 eV."]}, "run_times": {"this_property": ["Our DFT code, r²SCAN single point with density of states (24 atoms, 8×8×8 k-mesh, 15×15×15 k-mesh for the density of states, spin-polarised): 19 min on 16 vCPUs (AMD EPYC)."]}}